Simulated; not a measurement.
{"formula": "K4Cr2O7", "space_group": "C2", "property": "Bader charges", "method": {"name": "r²SCAN+U (U = 1 eV on Cr), with Bader's analysis of the density", "program": "our DFT code", "known_error": "In our tests on over 100 crystals, our DFT code's and VASP's mean charges of an element differed by 0.01 e in the median, and by about 0.3 e at most, in perchlorates, where our DFT code's match a calculation with all the electrons."}, "notes": ["Sites are numbered by element in the order of the structure's list, and are given only where an element's atoms differ by 0.05 e or more.", "A Bader charge is not an oxidation state: in a salt it's usually smaller, and in an alloy it also counts how the atoms share the space.", "Our own script averages the atoms' charges, and gives any maximum of the density on a bond between two like atoms of a non-metal or metalloid to those atoms.", "The remaining notes are on the crystal's structure and ground state.", "r²SCAN+U can choose the wrong magnetic order, or give one to a crystal that really has none.", "With a U, an order of the d orbitals can distort a crystal far more than it really does."], "caution": "The crystal's structure or ground state is in some doubt; see the notes after the results.", "values": {"mean_charges_e": {"K": 0.87, "Cr": 2.07, "O": -1.09}, "charges_of_unlike_sites_e": {"O1": -1.13, "O2": -1.09, "O3": -1.08, "O4": -1.06}, "mean_basin_volumes_Å3": {"K": 19.6, "Cr": 7.9, "O": 18.1}}, "structure": {"cell": {"a": 10.167, "b": 6.218, "c": 7.153, "beta": 102.74}, "sites": [["K", "2a", 0, 0, 0], ["K", "2b", 0, 0.9962, 0.5], ["K", "4c", 0.1754, 0.5159, 0.704], ["Cr", "4c", 0.136, 0.5016, 0.1993], ["O", "2a", 0, 0.5437, 0], ["O", "4c", 0.0909, 0.2809, 0.3069], ["O", "4c", 0.1355, 0.7163, 0.3389], ["O", "4c", 0.2202, 0.9487, 0.8663]], "relaxed_in": "r²SCAN+U (U = 1 eV on Cr)", "starting_structure": "a guess, made by putting other elements into another crystal's structure, and relaxing or resizing it with learned potentials"}, "ground_state": {"method": "r²SCAN+U", "program": "our DFT code", "energy_above_hull_meV_per_atom": 59, "magnetic_order": "ferromagnetic", "kind_of_order_is_decided_in_this_method": false}, "notes_on_the_results": {"notes": ["The remaining notes are on the crystal's structure and ground state.", "The crystal's relaxation began in space group C2/m with 13 atoms in the primitive cell, and didn't keep that symmetry.", "The magnetic order is undecided, since the lowest states are too close to rank with confidence.", "The gap depends on the order: in r²SCAN+U and on the same k-points, another state, with opposed spins and no net moment, has a gap that is 0.10 eV wider.", "In our tests on oxides of tetravalent or pentavalent Cr, so narrow a gap in r²SCAN with a U was typically a quarter of HSE06's. So it may be several times too narrow, though the only one that we could set against measurement was too wide."]}, "run_times": {"this_property": ["Our DFT code, r²SCAN+U single point with Bader charges (26 atoms, 120 k-points, spin-polarised): 5.2 min on 16 vCPUs (Intel Xeon)."]}}